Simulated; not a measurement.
{"property": "core-level binding energies and their shifts (XPS)", "surface": "amorphous InGaZnO₄ with 6.9 OH per nm²", "species": "AlMe3 (trimethylaluminium), after a reaction on the surface. It is split into C2H6Al (bonded to the surface's O) and CH3 (bonded to the surface's Ga). Within the adsorbate 1 Al–C bond opened. Within the slab 1 Zn–O and 1 Ga–O bonds opened and 1 Zn–O bond formed.", "structure_from": "r²SCAN+rVV10 in our DFT code relaxed it, after a search with a learned potential. That search was for the whole adsorbate and met this product on the way, so other products may lie lower, and the barrier to it wasn't calculated. In that functional it lies at -2.96 eV from the clean slab and the free adsorbate.", "series": ["Core levels of the products of the adsorption of the methylaluminium chlorides on amorphous InGaZnO₄ with 6.9 OH per nm², changing the number of Cl", "Core levels of the products of the adsorption of compounds of Al on amorphous InGaZnO₄ with 6.9 OH per nm², changing the ligands", "Core levels of the products of the adsorption of AlMe3 on hydroxylated amorphous oxides, changing the oxide"], "slab": "The slab was cut from a glass that the learned potential PET-MAD-S 1.6 quenched from the melt, and that r²SCAN+rVV10 relaxed to zero stress. Its lower part is held, and carries three split water molecules. That potential placed the water, and annealed the slab, and r²SCAN+rVV10 then chose among several forms. Here its cell has 55 O, 12 Zn, 12 In, 12 Ga, 23 H, Al and 3 C in all, on 1.16 nm², which makes 0.86 of the added species per nm². This is one patch of 1.2 nm² of one glass, whose sites differ from each other and from other patches'. The clean face is metastable, as a rearranged form of a slab of 105 atoms lies about 0.4 eV lower in r²SCAN+rVV10.", "definition": "A binding energy is the energy that takes one electron out of that atom's core shell, with the other electrons relaxed and the nuclei held, as in the main line of an X-ray photoelectron spectrum (XPS). It counts from the clean face's vacuum level, with the substrate's own lines held where they are on the clean face, as spectra are aligned in practice. A measured spectrum counts from the sample's Fermi level, and so lies several eV lower, so it's the distances between the lines here, the substrate's included, that compare with one. A shift is this line less the other, so that a positive one is a higher binding energy. Its initial-state part is the change in the depth of the shell's Kohn–Sham level without a hole, and its final-state part is the rest, which is negative where the hole is better screened. Satellites, multiplets and vibrations are left out.", "method": "Plane-wave PAW DFT in VASP 6.6.1, in r²SCAN, HSE06 and PBEsol, all on that one structure, with a cutoff of 450 eV, real-space projectors, Gaussian smearing of 0.05 eV, the Γ point, and the Coulomb kernel cut off across the vacuum. The PAW files are O, Zn, In_d, Ga_d, H, Al_GW and C. Each energy is the difference of two self-consistent total energies, with and without the hole (ΔSCF). The hole is spherical and has no spin, and the rest of the core is frozen. The runs have no spin. The electron leaves the slab. Our own classical correction turns the thin slab, with a hole in every cell, into a thick solid with one hole. It treats the hole as a charge in a layered dielectric (after Komsa and Pasquarello, Phys. Rev. Lett. 110, 095505, 2013), whose permittivity is the slab's own answer to a field in r²SCAN. With a hole the bands' fillings are held, with few or no empty bands, so VASP's warnings of too few bands and of their order are expected. The energy is minimised until a step gains under 3 meV, or for at most 16 steps (twice, if those still gain over 30), in PBEsol from the ground state's orbitals, and then in each other functional from the last one's. That aims at the state which grows out of the ground state, though where the hole pulls an empty level down, electrons can drift into it. Charges are Bader's, from critic2, and count the hole's own. They're only a rough guide to a shift, since a hole makes its atom's basin swell, and the border between two atoms of one element moves easily. So a species' gain of Bader electrons overstates what the hole draws from the slab, most of all where its atom is bonded to the surface. A bond here is a distance within about 0.4 Å of the sum of two covalent radii. For H that is 0.3 Å, so a line's fragment may be named without an H that bridges to the surface.", "scale": "The calculation gives only differences, so each functional is made to match one measured line of each element, which no shift depends on: Al 2p3/2 at 72.7 eV from the Fermi level in aluminium (as given by Preobrajenski et al., 2021), with HSE06 made to match r²SCAN on AlCl3 gas instead; C 1s at 290.84 eV in CH4 gas (as given by Wang and Chong, 2025); Ga 2p3/2 at 1116.4 eV from the Fermi level in gallium (as given by the X-Ray Data Booklet), with HSE06 made to match r²SCAN on GaMe3 gas instead; O 1s at 539.9 eV in H2O gas (as given by Ozaki et al., 2016); Zn 2p3/2 at 1021.8 eV from the Fermi level in zinc (as given by the X-Ray Data Booklet), with HSE06 made to match r²SCAN on ZnMe2 gas instead; In 3d5/2 at 443.9 eV from the Fermi level in indium (as given by the X-Ray Data Booklet), with HSE06 made to match r²SCAN on InMe3 gas instead. ", "known_errors": "Our lab check was on OH, water and small molecules on oxides, half of them on TiO₂. r²SCAN missed 14 measured shifts between two lines of one element in one sample by 0.30 eV on average, or 11% of their mean size (HSE06 by 0.31 eV and PBEsol by 0.29 eV), and by 1.1 at most, and had the right sign in 14 of the 14 of 0.2 eV or more. It missed 4 distances between lines of unlike elements by 0.34 eV on average, or 0.16% (HSE06 by 0.26 eV and PBEsol by 0.53 eV), and by 0.5 at most. That met our own marks. It had no case like this one, with such a species on this sort of substrate, so these values' errors may be larger. The scale of Al, Ga, Zn and In is set in a metallic crystal, and carries over to other materials less well. On such scales r²SCAN's binding energies of gases were off from measurements by -0.1 to +0.1 eV for Sn, -1.2 to -0.3 eV for Ti, -1.1 to -0.3 eV for Cr, +0.3 to +0.4 eV for Fe and +0.2 to +0.9 eV for Co (at most 0.3%), and no other element was tested. A distance between such a line and another element's has that error too, and shifts between like compounds should be surer. On the molecules by which we chose the PAW files, r²SCAN's shifts differed on average from those of all-electron PySCF, whose whole core relaxes, by 0.15 eV for Al (6%; 6 molecules; 0.09 eV in the final-state part alone), 0.05 eV for C (1%; 10 molecules; 0.03 eV in the final-state part alone), 0.04 eV for Ga (2%; 4 molecules; 0.29 eV in the final-state part alone), 0.03 eV for O (2%; 8 molecules; 0.05 eV in the final-state part alone), 0.14 eV for Zn (6%; 3 molecules; 0.29 eV in the final-state part alone) and 0.04 eV for In (2%; 3 molecules; 0.08 eV in the final-state part alone). In tests on a few insulators and semiconductors, a line moved by 0.03 eV on average and 0.16 at most with the holes twice as far apart, at the same coverage (21 holes, in PBEsol); by 0.03 eV on average and 0.10 at most with a thicker slab (9 holes, in PBEsol); by 0.01 eV on average and 0.08 at most with a finer k-mesh (15 holes, in PBEsol); by 0.03 eV on average and 0.13 at most with a cutoff of 600 eV and exact projectors (9 holes, in r²SCAN). Between our thin slabs of one compound, the distance of the substrate's own lines from each other varies by up to about 0.4 eV (0.7 in SrTiO₃). No shift of a surface species from a free molecule was checked against measurements, and such a one also has the error of the face's vacuum level. The lines are for this coverage, and include the field of the species in the other cells. In three PBEsol tests outside metals, a quarter of the coverage moved a line by 0.14 to 0.37 eV, or 14 to 27% of the species' change to the vacuum level. A line also depends on its structure: bonds 0.02 Å shorter moved one molecule's Hf 4f by 0.22 eV.", "substrate": {"about": "Its own lines are of a hole on one atom near the clean slab's middle, which is only 5 Å under its outermost atoms, moved by their initial-state shifts to the mean of that element's atoms there.", "binding_energy_eV": {"In 3d5/2": {"r²SCAN": 448.97, "HSE06": 449.05, "PBEsol": 448.82}, "Ga 2p3/2": {"r²SCAN": 1121.72, "HSE06": 1121.84, "PBEsol": 1121.49}, "Zn 2p3/2": {"r²SCAN": 1025.85, "HSE06": 1025.97, "PBEsol": 1025.75}, "O 1s": {"r²SCAN": 534.55, "HSE06": 534.54, "PBEsol": 534.64}}, "standard_deviation_of_those_atoms'_levels_in_r²SCAN_eV": {"In": 0.35, "Ga": 0.36, "Zn": 0.21, "O": 0.43}, "electronic_permittivity_in_the_slab's_middle_in_r²SCAN": 4.0, "change_of_the_vacuum_level_from_the_clean_face's_in_r²SCAN_eV": -0.04}, "lines": [{"line": "Al 2p3/2", "atom": "Al1", "which_is": "Al in C2H6Al, bonded to 2 C, and to 2 O of the surface", "atoms_like_it_with_itself": 1, "bond_lengths_ang": {"C": [1.97, 1.99], "surface O": [1.78, 1.86]}, "height_over_the_clean_face's_outermost_heavy_atom_ang": 0.4, "binding_energy_eV": {"r²SCAN": 77.83, "HSE06": 77.82, "PBEsol": 77.67}, "shifts": [{"from": "free AlMe3's Al bonded to 3 C", "eV": {"r²SCAN": -1.51, "HSE06": -1.48, "PBEsol": -1.65}, "initial-state_part_in_r²SCAN_eV": -0.38, "final-state_part_in_r²SCAN_eV": -1.13}], "in_r²SCAN": {"bader_charge_without_and_with_the_hole_e": [2.37, 2.59], "species'_gain_of_bader_electrons_with_the_hole": 0.27, "correction_for_the_hole's_images_already_included_eV": 2.94}}, {"line": "C 1s", "atom": "C2", "which_is": "C in CH3, bonded to 3 H, and to Ga of the surface", "atoms_like_it_with_itself": 1, "bond_lengths_ang": {"H": [1.09, 1.09, 1.09], "surface Ga": [1.95]}, "height_over_the_clean_face's_outermost_heavy_atom_ang": -0.1, "binding_energy_eV": {"r²SCAN": 288.5, "HSE06": 288.56, "PBEsol": 288.51}, "shifts": [{"from": "free AlMe3's C bonded to 3 H and Al", "eV": {"r²SCAN": -0.95, "HSE06": -0.92, "PBEsol": -1.03}, "initial-state_part_in_r²SCAN_eV": 0.54, "final-state_part_in_r²SCAN_eV": -1.49}], "in_r²SCAN": {"bader_charge_without_and_with_the_hole_e": [-0.38, -1.23], "species'_gain_of_bader_electrons_with_the_hole": 0.39, "correction_for_the_hole's_images_already_included_eV": 2.82}}, {"line": "C 1s", "atom": "C3", "which_is": "C in C2H6Al, bonded to 3 H and Al", "atoms_like_it_with_itself": 2, "bond_lengths_ang": {"H": [1.09, 1.1, 1.1], "Al": [1.97]}, "height_over_the_clean_face's_outermost_heavy_atom_ang": 1.3, "binding_energy_eV": {"r²SCAN": 288.19, "HSE06": 288.27, "PBEsol": 288.24}, "shifts": [{"from": "free AlMe3's C bonded to 3 H and Al", "eV": {"r²SCAN": -1.26, "HSE06": -1.21, "PBEsol": -1.31}, "initial-state_part_in_r²SCAN_eV": -0.26, "final-state_part_in_r²SCAN_eV": -1.0}], "in_r²SCAN": {"bader_charge_without_and_with_the_hole_e": [-0.64, -1.35], "species'_gain_of_bader_electrons_with_the_hole": 0.13, "range_of_the_like_atoms'_initial-state_shifts_from_this_one_eV": [0.0, 0.23], "correction_for_the_hole's_images_already_included_eV": 3.08}}, {"line": "Ga 2p3/2", "atom": "Ga4", "which_is": "surface Ga bonded to 3 O, and to C of the species", "atoms_like_it_with_itself": 1, "bond_lengths_ang": {"O": [1.86, 1.87, 1.91], "species C": [1.95]}, "height_over_the_clean_face's_outermost_heavy_atom_ang": -1.9, "binding_energy_eV": {"r²SCAN": 1121.61, "HSE06": 1121.7, "PBEsol": 1121.44}, "shifts": [{"from": "the substrate's own line", "eV": {"r²SCAN": -0.11, "HSE06": -0.14, "PBEsol": -0.05}, "initial-state_part_in_r²SCAN_eV": -0.12, "final-state_part_in_r²SCAN_eV": 0.01}], "in_r²SCAN": {"bader_charge_without_and_with_the_hole_e": [1.65, 2.01], "correction_for_the_hole's_images_already_included_eV": 2.64}}, {"line": "O 1s", "atom": "O5", "which_is": "surface O bonded to H and Zn, and to Al of the species", "atoms_like_it_with_itself": 1, "bond_lengths_ang": {"H": [0.97], "Zn": [2.21], "species Al": [1.78]}, "hydrogen_bonds": ["donated to O, 2.01 Å from the H"], "height_over_the_clean_face's_outermost_heavy_atom_ang": -1.3, "binding_energy_eV": {"r²SCAN": 535.83, "HSE06": 535.81, "PBEsol": 535.75}, "shifts": [{"from": "the substrate's own line", "eV": {"r²SCAN": 1.28, "HSE06": 1.28, "PBEsol": 1.1}, "initial-state_part_in_r²SCAN_eV": -0.02, "final-state_part_in_r²SCAN_eV": 1.3}], "in_r²SCAN": {"bader_charge_without_and_with_the_hole_e": [-1.44, -0.94], "correction_for_the_hole's_images_already_included_eV": 2.72}}, {"line": "Zn 2p3/2", "atom": "Zn6", "which_is": "surface Zn bonded to 5 O", "atoms_like_it_with_itself": 1, "bond_lengths_ang": {"O": [1.91, 2.01, 2.01, 2.11, 2.21]}, "height_over_the_clean_face's_outermost_heavy_atom_ang": -2.5, "binding_energy_eV": {"r²SCAN": 1025.92, "HSE06": 1026.04, "PBEsol": 1025.78}, "shifts": [{"from": "the substrate's own line", "eV": {"r²SCAN": 0.07, "HSE06": 0.07, "PBEsol": 0.04}, "initial-state_part_in_r²SCAN_eV": -0.17, "final-state_part_in_r²SCAN_eV": 0.24}], "in_r²SCAN": {"bader_charge_without_and_with_the_hole_e": [1.33, 1.93], "correction_for_the_hole's_images_already_included_eV": 2.59}}, {"line": "O 1s", "atom": "O7", "which_is": "surface O bonded to H and In, and to Al of the species", "atoms_like_it_with_itself": 1, "bond_lengths_ang": {"H": [0.97], "In": [2.14], "species Al": [1.86]}, "hydrogen_bonds": ["donated to O, 2.24 Å from the H"], "height_over_the_clean_face's_outermost_heavy_atom_ang": 0.2, "binding_energy_eV": {"r²SCAN": 536.99, "HSE06": 537.02, "PBEsol": 536.88}, "shifts": [{"from": "the substrate's own line", "eV": {"r²SCAN": 2.44, "HSE06": 2.48, "PBEsol": 2.24}, "initial-state_part_in_r²SCAN_eV": 1.0, "final-state_part_in_r²SCAN_eV": 1.44}], "in_r²SCAN": {"bader_charge_without_and_with_the_hole_e": [-1.42, -0.87], "correction_for_the_hole's_images_already_included_eV": 2.85}}], "agreement_of_the_functionals": {"shifts_whose_sign_they_agree_on": 5, "shifts_whose_sign_they_disagree_on": 0, "other_shifts_within_0.1_eV_of_zero_in_one_or_more": 2, "their_mean_span": "0.13 eV, or 12% of the shifts' mean size"}, "clean_face's_top_atoms'_binding_energies_in_r²SCAN_eV": ["O bonded to H, Ga and In, 2.7 Å deep: 535.99", "O bonded to H, Ga and In, 0.3 Å deep: 537.20", "Ga bonded to 4 O, 2.0 Å deep: 1121.90", "Ga bonded to 4 O, 2.5 Å deep: 1122.23", "Zn bonded to 4 O, 1.8 Å deep: 1026.25", "O bonded to H and Ga, 0.0 Å deep: 536.09", "O bonded to H and Ga, 0.4 Å deep: 536.46", "O bonded to H and 2 Zn, 1.8 Å deep: 536.45", "O bonded to H, In and Zn, 0.5 Å deep: 535.83", "Ga bonded to 5 O, 1.8 Å deep: 1122.26"], "structure": {"about": "In Å, with z along the outward normal. The atoms with lines are numbered, and the rest of the species and the slab's nearest atoms follow.", "cell_ang": [[10.829, 0.0, 0.0], [0.318, 10.751, 0.0], [0.0, 0.0, 24.0]], "atoms": ["Al1 0.00 0.00 0.00", "C2 3.14 -1.87 -0.45", "C3 -0.55 -1.68 0.87", "Ga4 3.63 -1.92 -2.34", "O5 0.42 -0.35 -1.70", "Zn6 -1.36 -0.94 -2.88", "O7 -1.57 0.97 -0.19", "H -1.48 -2.10 0.46", "H -0.77 -1.49 1.93", "H 0.20 -2.47 0.86", "H 2.28 -2.50 -0.26", "H 2.93 -0.85 -0.15", "H 3.96 -2.26 0.16", "C 1.30 1.23 0.86", "H 0.86 2.19 1.17", "H 1.69 0.78 1.78", "H 2.19 1.45 0.26", "H 0.83 0.28 -2.32", "H -2.37 0.43 -0.21", "O 4.44 -0.37 -2.97", "O 2.57 -2.53 -3.75", "O 4.86 -3.28 -2.85", "O -1.57 0.91 -3.27", "O -0.33 -1.01 -4.61", "O -0.68 -2.74 -2.30", "H 1.01 2.65 -0.85", "O -3.37 -1.52 -3.14", "In -1.52 2.35 -1.83", "H -0.31 -2.67 -1.41", "H 6.25 -1.06 0.14", "Zn 0.70 -2.60 -3.74", "O 3.54 -5.05 -0.72", "Ga 3.80 -3.55 -4.73", "O 0.59 2.93 -1.68", "H -1.66 -3.87 -2.79", "O 1.36 1.25 -3.99", "O 6.81 -1.03 -0.64", "Ga -0.14 0.81 -5.09", "Zn 6.20 -0.08 -2.26", "Ga 5.00 -4.71 -1.70", "O -2.17 4.07 -0.81"]}, "run_times": ["the ground state of a slab in VASP, in PBEsol and then r²SCAN and then HSE06, with its answer to a field (118 atoms): 2,248 s on 16 vCPUs (AMD EPYC).", "a core hole of a slab in VASP, in PBEsol and then r²SCAN and then HSE06, 7 runs (118 atoms): 699 to 1,434 s each on 16 vCPUs (AMD EPYC, Intel Xeon)."]}